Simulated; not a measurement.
{"formula": "Rb2As2Se3S", "space_group": "P1", "property": "electric field gradients and quadrupole couplings", "method": {"name": "r²SCAN+rVV10", "program": "dft", "known_error": "In our tests on 74 crystals, 83 quadrupole couplings of various elements lay typically 10% from the measured ones, and within 25% four times in five, though small ones can be far off."}, "notes": ["The gradients are for atoms at rest. Vzz is the tensor's principal value of largest size. A coupling is the size of eQVzz/h, for the isotope's tabulated quadrupole moment Q (Stone, IAEA, INDC(NDS)-0833, 2021). A site's number counts its element's sites in the structure's order.", "The remaining notes are on the crystal's structure and ground state.", "The gap in r²SCAN+rVV10 is typically 20 to 30% too narrow, by our tests."], "caution": "Some of these results are doubtful; see the notes after them.", "values": {"sites": {"Rb1": {"Vzz_1e21_V_per_m2": -2.58, "asymmetry": 0.23, "isotope": "87Rb", "quadrupole_coupling_size_MHz": 8.34, "highest_NQR_line_MHz": 4.2}, "Rb2": {"Vzz_1e21_V_per_m2": -3.67, "asymmetry": 0.49, "isotope": "87Rb", "quadrupole_coupling_size_MHz": 11.9, "highest_NQR_line_MHz": 6.16}, "As1": {"Vzz_1e21_V_per_m2": -15.9, "asymmetry": 0.57, "Vzz_axis": "at 55° to its shortest bond (to Se)", "isotope": "75As", "quadrupole_coupling_size_MHz": 120, "highest_NQR_line_MHz": 63.0}, "As2": {"Vzz_1e21_V_per_m2": -19.4, "asymmetry": 0.51, "Vzz_axis": "at 32° to its shortest bond (to S)", "isotope": "75As", "quadrupole_coupling_size_MHz": 146, "highest_NQR_line_MHz": 76.1}, "Se1": {"Vzz_1e21_V_per_m2": -38.9, "asymmetry": 0.32}, "Se2": {"Vzz_1e21_V_per_m2": 34.3, "asymmetry": 0.74}, "Se3": {"Vzz_1e21_V_per_m2": -33.5, "asymmetry": 0.96}, "S": {"Vzz_1e21_V_per_m2": 16.4, "asymmetry": 0.14, "isotope": "33S", "quadrupole_coupling_size_MHz": 27.6, "highest_NQR_line_MHz": 13.8}}}, "structure": {"cell": {"a": 6.496, "b": 6.798, "c": 6.767, "alpha": 113.93, "beta": 101.28, "gamma": 99.97}, "sites": [["Rb", "1a", 0, 0, 0], ["Rb", "1a", 0.4006, 0.4018, 0.7385], ["As", "1a", 0.6512, -0.0623, 0.4577], ["As", "1a", 0.8031, 0.4357, 0.351], ["Se", "1a", 0.4551, 0.5306, 0.3003], ["Se", "1a", 0.5216, -0.014, 0.1338], ["Se", "1a", 0.9984, 0.8665, 0.4499], ["S", "1a", 0.8956, 0.4554, 0.6857]], "relaxed_in": "r²SCAN+rVV10", "starting_structure": "a calculated one from the Open Quantum Materials Database"}, "ground_state": {"method": "r²SCAN+rVV10", "program": "dft", "energy_above_hull_meV_per_atom": 29, "magnetic_order": "none"}, "notes_on_the_results": {"notes": ["By Löwdin's projections, As1's p orbital along the axis of Vzz holds 1.16 electrons, and the two across it 0.87 each on average; As2's p orbital along the axis of Vzz holds 1.08 electrons, and the two across it 0.88 each on average. These counts move charge from anions to cations, so they compare only between sites with like neighbours, and to about 0.03 electron. In our tests such counts followed large changes of a gradient, but not always those of about 10%.", "Where the asymmetry is near 1, Vzz's sign and axis say little.", "The remaining notes are on the crystal's structure and ground state.", "The crystal's relaxation moved far from the starting structure."]}, "run_times": {"this_property": ["r²SCAN+rVV10 single point with electric field gradients (8 atoms, 180 k-points): 18 s on 16 vCPUs (Intel Xeon).", "r²SCAN+rVV10 single point (8 atoms, 180 k-points): 38 s on 16 vCPUs (Intel Xeon).", "Together these used 15 vCPU-minutes."]}}